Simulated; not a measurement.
{"formula": "CaIn6Sn", "space_group": "P4/mmm", "property": "optical response and colour of a metal", "method": {"name": "r²SCAN", "program": "dft", "known_error": "In our tests on 21 metals, its reflectance near 633 nm missed the measured one by 4 percentage points in the median, but by 19 to 28 in copper, TiN and AuAl₂, and in an earlier test by 38 in VN."}, "notes": ["The spectrum is that of independent particles, without local fields or spin–orbit coupling. The free electrons' damping isn't calculated, but taken as 0.1 eV. The transitions between bands are smeared by 0.1 eV, and their lifetimes, which would smooth peaks and dips, are left out.", "A reflectance is a flat surface's at normal incidence, and the colour is that of its mirror reflection in daylight. They and ε are means over polarisations. The film is free-standing and has that mean ε, and the sunlight is AM1.5G. The sphere is far smaller than the wavelength, and a value for a range is a mean over photon energy.", "The lowest plasmon is taken as the first energy at which ε₁ rises through zero with an ε₂ under 2, or under 5 if that zero is sharp. The strongest peak of energy loss can lie far higher. Over 8 eV ε₁ often grazes zero, so the plasmon can be many eV wide, and another zero could have counted. Its energy hasn't been tested against measurement.", "The remaining notes are on the crystal's structure and ground state.", "r²SCAN puts grey tin, the reference for Sn, about 0.1 eV per atom too far below white tin, the metal (against the real difference in Mehl et al., arXiv:2010.07168). So a metal's formation energy can be about 0.1 eV too high for each Sn atom, as our fit to measured intermetallics also finds, with a wide scatter. That changes its energy above the hull only where elemental Sn is a competing phase."], "structure": {"cell": {"a": 6.857, "c": 4.506}, "sites": [["Ca", "1a", 0, 0, 0], ["In", "2f", 0, 0.5, 0], ["In", "4k", 0.2556, 0.2556, 0.5], ["Sn", "1c", 0.5, 0.5, 0]], "relaxed_in": "r²SCAN", "starting_structure": "a calculated one from the Alexandria database"}, "values": {"unscreened_plasma_energy_of_free_electrons_eV": 6.63, "least_unscreened_plasma_energy_over_polarisations_eV": 6.5, "polarisation_of_plasmon_and_onset": "none, as they are those of the mean ε", "lowest_plasmon_eV": 11.39, "interband_onset_eV": null, "reflectance_percent": {"450 nm": 83, "550 nm": 82, "633 nm": 83, "650 nm": 83}, "permittivity_at_633_nm": {"ε1": -31, "ε2": 22}, "interband_ε2": {"0.5 eV": 151, "0.75 eV": 93, "1 eV": 77, "1.25 eV": 58, "1.5 eV": 37, "2 eV": 20, "3 eV": 7.3, "5 eV": 2.2}, "plasmonic_quality_−ε1/ε2_at_633_nm": 1.4, "colour_CIELAB": {"L*": 93, "a*": 0, "b*": 0, "C*": 1}, "sunlight_absorbed_by_an_opaque_piece_percent": 16, "daylight_through_a_10_nm_film_percent": 15, "width_of_hyperbolic_range_eV": 0.0, "absorption_of_a_small_sphere_in_water_um2_per_um3": {"400 to 700 nm": 6.6, "700 to 1350 nm": 1.5}, "mean_interband_ε2_from_800_to_2500_nm": 78}, "ground_state": {"method": "r²SCAN", "program": "dft", "energy_above_hull_meV_per_atom": 76, "magnetic_order": "none"}, "notes_on_the_results": {"notes": ["The free electrons' plasma energy is 6.63 eV (6.5 across c and 6.9 along c). With the transitions between bands, the lowest plasmon lies at 11.39 eV, where the mean ε₁ rises through zero and ε₂, with the free electrons' part, is 0.13.", "The mean ε₂ of the transitions between bands is already over 1 at 0.3 eV, the lowest energy that is looked at, so no onset is given. A clear window, in which it stays under 1 just above the plasmon, is looked for only where the plasmon lies under 5 eV.", "At 633 nm, depending on the polarisation, it reflects 84% across c and 80% along c, a contrast of 4 points.", "The absorption of a small sphere of it in water has no strong, clear peak between 0.5 and 5 eV, but rises to 122 μm² per μm³ by 5 eV. The sphere's plasmon needs ε₁ near −3.5 and a small ε₂."]}, "run_times": {"this_property": ["r²SCAN single point with independent-particle optics (8 atoms, 300 k-points, 150-point k-mesh for the optics, 117 bands, k·p interpolation between the k-points): 88 s on 4 vCPUs (AMD EPYC)."]}}